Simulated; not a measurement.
{"formula": "Ta3Mo4", "space_group": "R-3m", "property": "Bader charges", "method": {"name": "r²SCAN, with Bader's analysis of the density", "program": "our DFT code", "known_error": "In our tests on over 100 crystals, our DFT code's and VASP's mean charges of an element differed by 0.01 e in the median, and by about 0.3 e at most, in perchlorates, where our DFT code's match a calculation with all the electrons."}, "notes": ["Sites are numbered by element in the order of the structure's list, and are given only where an element's atoms differ by 0.05 e or more.", "A Bader charge is not an oxidation state: in a salt it's usually smaller, and in an alloy it also counts how the atoms share the space.", "Our own script averages the atoms' charges, and gives any maximum of the density on a bond between two like atoms of a non-metal or metalloid to those atoms.", "Electrons between the atoms, as in an electride, count as an atom's unless the density has a maximum there.", "The values leave out spin–orbit coupling."], "structure": {"cell": {"a": 4.508, "c": 19.692}, "sites": [["Ta", "3a", 0, 0, 0], ["Ta", "6c", 0, 0, 0.4264], ["Mo", "6c", 0, 0, 0.1463], ["Mo", "6c", 0, 0, 0.2839]], "relaxed_in": "r²SCAN", "starting_structure": "a calculated one from the Alexandria database"}, "values": {"mean_charges_e": {"Ta": 0.55, "Mo": -0.42}, "charges_of_unlike_sites_e": {"Ta1": 0.61, "Ta2": 0.53, "Mo1": -0.29, "Mo2": -0.54}, "mean_basin_volumes_Å3": {"Ta": 15.6, "Mo": 17.2}}, "ground_state": {"method": "r²SCAN", "program": "our DFT code", "energy_above_hull_meV_per_atom": 0, "magnetic_order": "none"}, "run_times": {"this_property": ["Our DFT code, r²SCAN single point with Bader charges (7 atoms, 864 k-points): 31 s on 4 vCPUs (AMD EPYC)."]}}